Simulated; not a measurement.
{"formula": "Y2Cu2Ag", "space_group": "P4/mbm", "property": "orbital make-up of the electronic states", "method": {"name": "r²SCAN, with Löwdin's projections of the states", "program": "our DFT code", "known_error": "In our tests on 61 crystals, our DFT code and VASP agreed within 0.05 eV on a centre and 1 point on a share nine times in ten, but another choice of orbitals often changes a share by 10 to 60% of itself, and typically moves a centre by 0.1 eV, or by 0.3 for an early metal's d and 0.7 for a metal's p."}, "notes": ["Our DFT code projects the states on free atoms' orbitals, made orthogonal by Löwdin's method, and our own script averages over energy, so counts and shares are approximate.", "A shell's centre is the mean energy of the middle 80% of its filled states, over all its element's atoms, and its marks are the means around their 10% and 90% points. Its count includes its share of the bonds, so a formally empty shell has one too.", "Energies are from the Fermi level, and states are counted down to −12 eV, or −17 for Y 4d. A shell may have gaps between its marks, so its centre is a mean and needn't be a level. Weight in a distant band can pull a mark far out, and the centre too.", "Densities of states are of both spins, and are converged to about 5%, except beside narrow peaks and in dips. Those at the Fermi level are averaged over about 0.1 eV, so beside a steep edge they take in its tail.", "The rest of the states lies in shells that aren't named, such as most elements' outer s, or in no orbital, as between the atoms. Most metals' empty p shells aren't projected on, so their neighbours' counts and shares take in part of that weight.", "The d shell of Y is wide enough to take in part of the neighbours' states, so its weight in the filled states and at the Fermi level can be too high."], "caution": "The crystal's structure or ground state is in some doubt; see the notes after the results.", "structure": {"cell": {"a": 7.411, "c": 3.703}, "sites": [["Y", "4g", 0.1784, 0.6784, 0], ["Cu", "4h", 0.3821, 0.8821, 0.5], ["Ag", "2b", 0, 0, 0.5]], "relaxed_in": "r²SCAN", "starting_structure": "a calculated one from the Alexandria database"}, "values": {"filled_shells": {"Y 4d": {"electrons_per_atom": 2.2, "centre_eV": -2.06, "lower_mark_eV": -4.8, "upper_mark_eV": -0.2}, "Cu 3d": {"electrons_per_atom": 9.7, "centre_eV": -3.43, "lower_mark_eV": -4.1, "upper_mark_eV": -2.9}, "Ag 4d": {"electrons_per_atom": 9.8, "centre_eV": -4.93, "lower_mark_eV": -5.2, "upper_mark_eV": -4.0}}, "states_at_the_fermi_level_per_eV_per_atom": 0.85, "mean_states_per_eV_per_atom_in_ranges_from_the_fermi_level": {"−1.5 to 0 eV": 0.47, "−0.3 to 0 eV": 0.75, "0 to 0.3 eV": 0.82, "0 to 1.5 eV": 0.74}, "shares_at_the_fermi_level_percent": {"Y 4d": 64, "Cu 3d": 4, "Ag 4d": 1, "the rest": 31}, "states_at_the_fermi_level_per_eV_per_atom_of_its_element": {"Y 4d": 1.36, "Cu 3d": 0.08, "Ag 4d": 0.042}}, "ground_state": {"method": "r²SCAN", "program": "our DFT code", "energy_above_hull_meV_per_atom": 31, "magnetic_order": "none"}, "notes_on_the_results": {"notes": ["Within 1.5 eV of the Fermi level the density of states, per eV and atom and averaged over about 0.1 eV, is highest (0.90) at +0.40 eV. Within 1.5 eV of the Fermi level it is lowest (0.32) at −1.45 eV.", "The remaining notes are on the crystal's structure and ground state.", "Another structure of this formula, one from Alexandria in space group Cmmm, lies 24 meV per atom below the crystal."]}, "run_times": {"this_property": ["Our DFT code, r²SCAN single point with density of states (10 atoms, 250 k-points, 1,458-point k-mesh for the density of states): 21 s on 16 vCPUs (AMD EPYC)."]}}